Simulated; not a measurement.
{"formula": "C4H13N3NiO6V2", "space_group": "P-1", "property": "band gap and magnetic moments under pressure", "method": {"name": "r²SCAN+rVV10, from cells of slightly less and more volume with the shape and atoms relaxed, at 0 K", "program": "dft", "known_error": "In our tests of r²SCAN on nine mostly stiff crystals without moments, the gap's dE/d ln V was on average 1.0 eV from the measured one and its dE/dP 7 meV per GPa, though a soft crystal's error per GPa can be many times that, and those tests say nothing of a magnet's slopes."}, "notes": ["Its molecules, chains or layers are only weakly bound to one another, so the modulus, and any slope per GPa, is rough.", "The remaining notes are on the crystal's structure and ground state.", "Without a U, the gap in r²SCAN+rVV10 of a compound with moments on an open d shell can be several times too narrow.", "r²SCAN+rVV10 can choose the wrong magnetic order, or give one to a crystal that really has none."], "caution": "The crystal's structure or ground state is in some doubt; see the notes after the results.", "structure": {"cell": {"a": 7.232, "b": 7.983, "c": 10.089, "alpha": 102.55, "beta": 102.94, "gamma": 98.07}, "sites": [["N", "2i", 0.1031, 0.1475, 0.3536], ["N", "2i", 0.195, 0.4054, 0.2188], ["N", "2i", 0.332, 0.0484, 0.1804], ["H", "2i", -0.0154, 0.0634, 0.3561], ["H", "2i", 0.0501, 0.6545, 0.6088], ["H", "2i", 0.097, 0.4687, 0.1716], ["H", "2i", 0.1455, 0.3557, 0.5377], ["H", "2i", 0.2138, 0.8407, 0.2495], ["H", "2i", 0.2132, 0.5894, 0.4134], ["H", "2i", 0.2579, 0.0212, 0.4945], ["H", "2i", 0.3225, 0.4401, 0.1955], ["H", "2i", 0.3423, 0.9656, 0.0913], ["H", "2i", 0.3821, 0.4507, 0.4167], ["H", "2i", 0.3982, 0.1958, 0.4585], ["H", "2i", 0.4641, 0.919, 0.3301], ["H", "2i", 0.4489, 0.1493, 0.2131], ["Ni", "2i", 0.0779, 0.1382, 0.1443], ["V", "2i", 0.223, 0.2433, 0.8743], ["V", "2i", 0.3216, 0.6511, 0.8912], ["C", "2i", 0.0996, 0.3291, 0.4228], ["C", "2i", 0.2311, 0.4552, 0.3738], ["C", "2i", 0.2783, 0.0832, 0.411], ["C", "2i", 0.3271, 0.9588, 0.2927], ["O", "2i", 0.0709, 0.1196, 0.9367], ["O", "2i", 0.1884, 0.8024, 0.8815], ["O", "2i", 0.1744, 0.4607, 0.9093], ["O", "2i", 0.1841, 0.1617, 0.7069], ["O", "2i", 0.3937, 0.6015, 0.748], ["O", "2i", 0.4724, 0.2613, 0.9593]], "relaxed_in": "r²SCAN+rVV10", "starting_structure": "a measured one from the Crystallography Open Database"}, "values": {"gap_slope_with_pressure_meV_per_GPa": -109, "gap_slope_with_log_volume_eV": 1.94, "least_direct_gap_slope_with_log_volume_eV": 1.94, "log_moment_slope_with_log_volume": -0.03, "hydrostatic_bulk_modulus_GPa": 17.7}, "ground_state": {"method": "r²SCAN+rVV10", "program": "dft", "energy_above_hull_meV_per_atom": 78, "band_gap_eV": 1.59, "magnetic_order": "ferromagnetic", "kind_of_order_is_decided_in_this_method": false}, "notes_on_the_results": {"notes": ["With 2% less and more volume (steps of 0.02 in ln V), and the shape and atoms relaxed, in the same magnetic order, the pressure changes by +0.38 and −0.33 GPa, which is a bulk modulus of 17.7 GPa. Each 1% of volume changes a by 0.20%, b by 0.48% and c by 0.37%, and the angles too.", "The r²SCAN+rVV10 gap changes by −39 meV when squeezed and by +38 meV when stretched, so dE/d ln V is 1.94 eV and dE/dP is −109.3 meV per GPa.", "The gap stays direct, so the least direct gap has nearly the same slope.", "The integral of the spin density's size, which is 0.07 μB per atom, changes by +0.05% when squeezed and by −0.06% when stretched, so d ln m/d ln V is −0.03. The net moment doesn't change.", "The remaining notes are on the crystal's structure and ground state.", "The magnetic order is undecided, since the lowest states are too close to rank with confidence."]}, "run_times": {"this_property": ["r²SCAN+rVV10 relaxation in a fixed cell, 11 runs (58 atoms, 80 k-points, spin-polarised): from 78 s (1 step) to 5.5 min (5 steps) on 16 vCPUs, summing to 33 min.", "r²SCAN+rVV10 single point with band energies, 3 runs (58 atoms, 80 k-points, bands at 82 k-points, spin-polarised): 60 to 75 s each on 16 vCPUs (AMD EPYC), summing to 3.4 min.", "Together these used 9.7 vCPU-hours."]}}